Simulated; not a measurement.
{"formula": "RbBa2TaO5", "space_group": "Immm", "property": "relaxed structure and formation energy", "method": {"name": "r²SCAN", "program": "dft", "known_error": "On oxides and halides in our tests, it missed measured formation enthalpies by 0.07 eV per atom and volumes by 1% on average. Its competing phases and elements may have used any of our builds. Put on one zero, their energies agreed within 0.13 meV per atom in nine of ten, but about one magnetic run in fifty ended in another state."}, "notes": ["A learned potential took the relaxation's first steps, and DFT finished it. No distortion of lower symmetry was looked for, except any that an order of spins or orbitals brings, so the crystal may be unstable against one.", "The values with spin–orbit coupling rest on a further run, with no atom moved. All the others leave it out.", "The hull is built from a list of measured and predicted phases of these elements, in the same method. Most of those were relaxed by a learned potential and then loosely by DFT, which in a few left the potential's cell as it was.", "In our tests the cohesive energies of 22 transition metals missed by 0.4 eV per atom on average, and a compound carries its elements' errors in proportion.", "A label such as O1 counts that element's sites, in the structure's order.", "The formation energy is relative to bcc Rb, bcc Ba, bcc Ta and O₂ molecules.", "Our list of phases has no other structure of this formula, so none was compared.", "In a wide-gap oxide of Ti, V, Nb, Ta, Mo or W, the gap in r²SCAN is typically 0 to 15% below the measured edge of absorption, by our tests."], "structure": {"cell": {"a": 4.059, "b": 6.529, "c": 12.078}, "sites": [["Rb", "2a", 0, 0, 0], ["Ba", "4j", 0.5, 0, 0.274], ["Ta", "2c", 0.5, 0.5, 0], ["O", "2d", 0.5, 0, 0.5], ["O", "8l", 0, 0.2086, 0.3785]], "relaxed_in": "r²SCAN", "before_relaxation": {"source": "a guess, made by putting other elements into another crystal's structure, and relaxing or resizing it with learned potentials", "space_group": "Immm", "cell": {"a": 4.069, "b": 6.506, "c": 12.09}, "sites": [["Rb", "2a", 0, 0, 0], ["Ba", "4j", 0.5, 0, 0.2744], ["Ta", "2c", 0.5, 0.5, 0], ["O", "2d", 0.5, 0, 0.5], ["O", "8l", 0, 0.2089, 0.3783]]}}, "values": {"formation_energy_eV_per_atom": -2.917, "energy_above_hull_meV_per_atom": 4, "cohesive_energy_eV_per_atom": 5.91, "band_gap_eV": 3.76, "gap_is_direct": false, "least_direct_gap_eV": 3.81, "density_g_per_cm3": 6.44, "volume_Å3_per_atom": 17.78, "magnetic_order": "none", "formation_energy_with_spin_orbit_eV_per_atom": -2.915, "band_gap_with_spin_orbit_eV": 3.75, "least_direct_gap_with_spin_orbit_eV": 3.8, "dimensions_of_bonding": 3, "is_polar": false, "nearest_neighbours_Å": {"Ta–O": 2.0, "Ba–O": 2.65, "Rb–O": 3.15}, "neighbours": {"Rb": "10 O (8 at 3.15 and 2 at 3.26 Å)", "Ba": "7 O (2 at 2.65, 1 at 2.73 and 4 at 2.75 Å)", "Ta": "6 O (4 at 2.00 and 2 at 2.03 Å) [TaO₆ octahedron, angles 86 to 94°]", "O1": "2 Ta at 2.03 Å (180° apart), 2 Ba at 2.73 Å and 2 Rb at 3.26 Å", "O2": "1 Ta at 2.00 Å, 3 Ba (1 at 2.65 and 2 at 2.75 Å) and 2 Rb at 3.15 Å"}, "shortest_distances_of_other_pairs_Å": {"Ba–Ta": 3.4, "Rb–Ta": 3.84, "Rb–Ba": 3.88, "Ba–Ba": 3.89}, "lowest_mixture_of_other_formulas": [{"formula": "RbBa3TaO6", "space_group": "R-3c", "share_of_atoms": 0.489, "formation_energy_eV_per_atom": -2.892, "structure_is_by_analogy": true}, {"formula": "Ba4Ta2O9", "space_group": "P6_3/m", "share_of_atoms": 0.333, "formation_energy_eV_per_atom": -3.232, "structure_is_from": "the Materials Project"}, {"formula": "Rb3TaO4", "space_group": "Pnma", "share_of_atoms": 0.178, "formation_energy_eV_per_atom": -2.416, "structure_is_from": "Alexandria"}], "energy_above_that_mixture_meV_per_atom": 4}, "notes_on_the_results": {"notes": ["Through its 7 O, Ba shares faces with 2 Ta, edges with 6 Ba, and corners with 1 Ba and 2 Ta. Through its 6 O, Ta shares faces with 4 Ba, and corners with 4 Ba and 2 Ta (Ta–O–Ta 180°). That count leaves out Rb.", "The relaxed crystal is itself among the listed phases, one built by analogy with a form of RbBa₂BiO₅.", "No moments survive from a start with parallel spins.", "The band gap is indirect, from a point near k = (0, 0.22, 0) to the zone-boundary point k = (0, 0, 1). The least direct gap lies at a point near k = (0.14, 0, 1). Here k is in the reciprocal axes of the conventional cell."]}, "run_times": {"relaxation_and_ground_state": ["The learned potential PET-MAD, first guess at the structure, which DFT may not use (9 atoms): 17 s on 4 vCPUs (AMD EPYC).", "r²SCAN single point, 3 runs (9 atoms): from 11 s (72 k-points, spin-polarised) to 21 s (243 k-points) on 4 vCPUs (Intel Xeon), summing to 43 s.", "r²SCAN relaxation (9 atoms, 72 k-points, 5 steps): 11 s on 4 vCPUs (Intel Xeon).", "r²SCAN single point with band energies, 2 runs (9 atoms, 72 k-points): 18 s (bands at 42 k-points) and 23 s (bands at 81 k-points) on 4 vCPUs (Intel Xeon).", "r²SCAN+SOC single point with band energies (9 atoms, 45 k-points, bands at 11 k-points): 23 s on 4 vCPUs (Intel Xeon).", "Together these used 9.0 vCPU-minutes."]}}